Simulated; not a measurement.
{"material": "amorphous SiO₂/largely crystalline HfO₂ with an oxide layer of 75% Sr and 25% Lu", "family": "dipole layers between amorphous silica and largely crystalline hafnia", "design": {"dopant": "Sr", "codopant": "Lu", "share": 25}, "added_cations_1e14_per_cm2": {"Lu": 1.81, "Sr": 5.44}, "method": "Learned potentials made this structure. NEP89 quenched the two films, and PET-MAD relaxed them, and then, with every mass set to 25 u, melted the middle of the stack at 5000 K, held it at 3200 K for 4.5 ps, cooled it to 1400 K in 9 ps and then to 100 K, and relaxed it. r²SCAN at 500 eV (PAW, Γ point, dipole correction) then relaxed it for up to 12 steps, towards 0.12 eV/Å. Atoms tagged 0 stayed where the potentials put them, and those tagged 2 moved as one body. The undoped stacks' and crystalline oxides' values were calculated beforehand in the DFT code, with the same PAW files. A threshold shift is the vacuum step of a blank, which is the same stack with a layer of HfO₂, less this stack's.", "check_against_measurements": "This method missed its check: for six elements, differences between mean shifts were 0.32 V off, where 0.25 was allowed and predicting no change gives 0.44. That supports a large change's direction, and not its size. The other quantities are unchecked. No measured shift was compared for Lu. Measured with Sr alone, in other stacks: the most negative of five caps of unknown dose (Kirsch et al., Applied Physics Letters, 2008), whose shifts were 0.25 to 0.6 V in size (Sivasubramani et al., VLSI Symposium 2007).", "limits": "There is no silicon channel, gate metal or fixed charge, and the layer was put at the interface by hand. The potentials have no explicit long-range electrostatics. PET-MAD's energies favour large dipoles more than r²SCAN's do, so it probably exaggerates differences between layers. The slab's free faces can set its gap. The melt's height is fixed by an assumed volume for each oxide, which the added thickness mostly repeats.", "note": "This is one small glass. Its step scatters from glass to glass by 0.6 to 1.2 V, depending on the layer, so only the mean of many is a prediction. A state's shares are as the DFT code divides it among the atoms, and another division would give other shares.", "zero_of_the_shifts": "The blank only adds HfO₂ to HfO₂, which should shift nothing, yet its vacuum step lies 0.26 ± 0.05 V from that of the stack with no layer, for an unknown cause. So the zero of these shifts is unsure by about that much, and those from the blank were mostly more negative than the measured ones.", "threshold_shift_of_all_cells_V": {"mean": -1.041, "standard_error": 0.085, "cells": 128, "mean_from_the_stack_with_no_layer": -0.776}, "r2SCAN": {"vacuum_step_hafnia_less_silica_eV": -1.06, "slab_gap_eV": 3.182, "highest_filled_state_shares": {"O": 0.93, "Si": 0.0, "Hf": 0.0, "Lu": 0.0, "Sr": 0.07}, "lowest_empty_state_shares": {"O": 0.4, "Si": 0.0, "Hf": 0.6, "Lu": 0.0, "Sr": 0.0}, "threshold_shift_V": 0.176, "largest_force_left_eV_per_angstrom": 0.692, "dopants": {"Lu": {"effective_coordination_number": 4.35, "oxygen_bond_angstrom": 2.16, "share_of_its_oxygens_on_Si": 0.38, "share_of_its_oxygens_on_Hf": 0.5}, "Sr": {"effective_coordination_number": 4.12, "oxygen_bond_angstrom": 2.479, "share_of_its_oxygens_on_Si": 0.35, "share_of_its_oxygens_on_Hf": 0.5}}, "Si_O_Si_bridges": 45, "oxygens_on_one_Si": 6, "O_O_bonds": 0}, "structure_from_the_learned_potentials": {"cell_angstrom": [10.5, 10.5, 29.0], "elements": "O Si O O O O Si O O O Si O O Si O O Si Si Si O O Si O O O Si Si O Si O O O Si O O Si Si O O Si O Si O Si O O O O Si Si O O Si O O Si O O Si O O O O O O O Si O O O Si O O O Hf O O O O O Hf O O Hf O O Hf O O O Hf O O O Hf O O O Hf O Hf O O O O O O O O O O O Hf O O Hf Hf Hf O O Hf O O Hf Hf Hf Hf Hf Hf Hf O O O Hf Hf Hf O O O O O O Hf O Lu O O O O Sr O Sr Lu Sr O Sr Sr Sr O O O", "tags": "01001000101100110111010010110011010010011000100000010010000101110110111111221222111211221221211221211122211212222211212222212122211111112111121211111111111111111", "positions_angstrom": [[7.891, 5.193, 6.385], [9.412, 1.712, 10.394], [6.822, 0.282, 8.115], [1.609, 0.13, 8.066], [1.763, 1.612, 10.358], [0.536, 1.276, 5.944], [8.693, 3.921, 7.05], [8.406, 7.182, 8.087], [3.482, 9.247, 12.293], [0.491, 7.145, 7.979], [8.984, 4.563, 10.218], [7.844, 1.787, 9.943], [2.058, 3.404, 5.436], [9.74, 7.282, 9.025], [9.742, 6.055, 10.14], [6.948, 8.632, 9.839], [4.563, 2.6, 8.324], [2.124, 8.318, 12.525], [3.179, 5.344, 11.702], [7.781, 4.494, 11.229], [5.439, 8.671, 7.819], [9.927, 9.3, 11.272], [3.94, 5.146, 5.297], [1.858, 6.798, 5.706], [3.346, 5.447, 10.074], [4.308, 0.776, 5.995], [6.165, 7.286, 10.334], [0.975, 8.975, 11.581], [6.03, 9.64, 8.969], [7.02, 7.79, 5.912], [5.744, 0.049, 12.766], [3.761, 1.416, 11.966], [7.302, 1.797, 8.381], [9.721, 8.712, 9.782], [4.41, 7.724, 5.551], [0.564, 7.515, 6.383], [7.852, 7.525, 12.955], [9.622, 7.086, 5.755], [4.414, 2.258, 5.247], [2.959, 2.46, 11.02], [9.616, 0.441, 11.419], [1.221, 1.483, 8.868], [6.127, 2.892, 8.422], [3.434, 6.524, 6.033], [4.443, 5.142, 12.681], [3.928, 3.719, 7.37], [5.436, 10.142, 5.638], [4.317, 1.161, 7.587], [8.194, 6.815, 6.506], [3.628, 3.622, 5.781], [8.135, 2.38, 7.097], [2.365, 6.698, 12.211], [0.884, 2.815, 6.365], [3.536, 6.479, 7.643], [10.121, 1.32, 9.01], [1.424, 10.497, 6.444], [8.848, 4.271, 8.61], [2.868, 0.084, 5.707], [5.616, 8.594, 6.202], [9.893, 3.217, 10.828], [0.703, 9.109, 6.125], [6.845, 7.001, 11.758], [2.46, 3.816, 11.762], [5.018, 10.344, 10.121], [10.112, 3.799, 6.276], [4.009, 2.767, 9.823], [4.248, 6.402, 9.128], [1.507, 2.741, 7.881], [5.89, 6.044, 9.239], [8.903, 8.673, 12.356], [4.55, 10.424, 11.737], [4.532, 7.671, 10.195], [4.688, 2.802, 17.56], [1.389, 1.134, 18.034], [10.147, 0.628, 22.224], [8.399, 10.011, 21.937], [8.77, 9.092, 19.001], [6.647, 9.689, 23.749], [8.398, 7.288, 21.745], [8.394, 2.038, 21.738], [10.214, 5.093, 17.894], [10.184, 1.0, 20.06], [4.722, 5.826, 17.941], [4.896, 8.542, 23.326], [6.886, 9.042, 16.591], [8.536, 6.426, 17.832], [1.395, 8.544, 23.33], [1.395, 4.765, 21.94], [6.377, 8.307, 19.323], [4.896, 10.012, 21.934], [8.396, 3.289, 23.324], [6.728, 0.775, 20.11], [8.397, 4.763, 21.937], [3.184, 4.258, 15.792], [8.213, 7.233, 19.603], [3.147, 1.997, 23.693], [3.151, 7.248, 23.702], [6.726, 3.169, 19.173], [6.646, 5.877, 22.228], [3.099, 0.836, 20.092], [10.184, 10.284, 18.18], [1.158, 9.201, 19.083], [4.894, 4.764, 21.938], [6.643, 7.249, 23.697], [6.645, 1.997, 23.691], [1.188, 6.72, 17.574], [4.983, 0.284, 18.254], [4.892, 7.289, 21.742], [3.052, 6.03, 20.11], [4.894, 2.038, 21.737], [10.142, 1.996, 23.696], [1.396, 10.013, 21.937], [3.146, 0.628, 22.222], [1.393, 7.291, 21.747], [3.531, 7.44, 15.42], [8.357, 2.181, 19.657], [8.398, 8.541, 23.328], [3.461, 4.328, 17.782], [3.145, 9.69, 23.75], [1.392, 2.04, 21.74], [4.895, 3.289, 23.323], [10.148, 9.688, 23.753], [10.143, 7.246, 23.706], [1.559, 7.298, 19.541], [10.146, 5.879, 22.231], [1.342, 2.463, 19.566], [1.394, 3.291, 23.326], [6.648, 0.626, 22.222], [3.145, 5.879, 22.23], [6.889, 9.943, 18.316], [10.206, 6.349, 19.941], [3.266, 3.274, 19.634], [2.825, 9.869, 16.452], [1.764, 8.258, 15.972], [4.913, 6.891, 19.56], [5.001, 2.069, 19.456], [6.645, 4.437, 23.751], [6.686, 5.974, 20.158], [9.404, 4.484, 16.281], [9.859, 3.528, 19.292], [6.299, 5.544, 15.535], [10.145, 4.436, 23.753], [3.019, 10.145, 18.473], [3.144, 4.437, 23.753], [4.374, 5.654, 14.81], [6.97, 8.235, 14.101], [8.404, 0.996, 17.93], [0.01, 1.961, 14.416], [7.463, 2.562, 14.209], [6.221, 2.982, 12.238], [8.673, 6.432, 13.816], [6.981, 3.447, 16.492], [7.712, 6.993, 15.8], [5.046, 9.376, 14.914], [0.015, 9.388, 16.446], [1.788, 2.116, 15.726], [9.399, 3.99, 13.801], [8.785, 0.478, 14.245], [1.434, 3.898, 17.976], [1.52, 8.469, 14.019], [3.482, 8.302, 19.04]]}, "structure_after_r2SCAN": {"cell_angstrom": [10.5, 10.5, 29.0], "elements": "O Si O O O O Si O O O Si O O Si O O Si Si Si O O Si O O O Si Si O Si O O O Si O O Si Si O O Si O Si O Si O O O O Si Si O O Si O O Si O O Si O O O O O O O Si O O O Si O O O Hf O O O O O Hf O O Hf O O Hf O O O Hf O O O Hf O O O Hf O Hf O O O O O O O O O O O Hf O O Hf Hf Hf O O Hf O O Hf Hf Hf Hf Hf Hf Hf O O O Hf Hf Hf O O O O O O Hf O Lu O O O O Sr O Sr Lu Sr O Sr Sr Sr O O O", "tags": "01001000101100110111010010110011010010011000100000010010000101110110111111221222111211221221211221211122211212222211212222212122211111112111121211111111111111111", "positions_angstrom": [[7.891, 5.193, 6.385], [9.458, 1.719, 10.358], [6.822, 0.282, 8.115], [1.609, 0.13, 8.066], [1.76, 1.622, 10.357], [0.536, 1.276, 5.944], [8.693, 3.921, 7.05], [8.406, 7.182, 8.087], [3.516, 9.201, 12.091], [0.491, 7.145, 7.979], [9.045, 4.549, 10.199], [7.877, 1.787, 9.939], [2.058, 3.404, 5.436], [9.74, 7.282, 9.025], [9.776, 6.052, 10.126], [6.977, 8.657, 9.803], [4.563, 2.6, 8.324], [2.221, 8.215, 12.337], [3.356, 5.292, 11.563], [7.901, 4.386, 11.256], [5.439, 8.671, 7.819], [9.952, 9.316, 11.214], [3.94, 5.146, 5.297], [1.858, 6.798, 5.706], [3.462, 5.295, 9.93], [4.308, 0.776, 5.995], [6.286, 7.218, 10.143], [0.98, 8.899, 11.516], [6.03, 9.64, 8.969], [7.02, 7.79, 5.912], [5.815, 0.079, 12.581], [3.747, 1.362, 11.98], [7.302, 1.797, 8.381], [9.712, 8.73, 9.732], [4.41, 7.724, 5.551], [0.564, 7.515, 6.383], [7.976, 7.409, 12.685], [9.622, 7.086, 5.755], [4.414, 2.258, 5.247], [2.984, 2.427, 11.032], [9.74, 0.462, 11.373], [1.221, 1.483, 8.868], [6.127, 2.892, 8.422], [3.434, 6.524, 6.033], [4.723, 5.181, 12.383], [3.928, 3.719, 7.37], [5.436, 10.142, 5.638], [4.317, 1.161, 7.587], [8.194, 6.815, 6.506], [3.628, 3.622, 5.781], [8.135, 2.38, 7.097], [2.486, 6.633, 11.963], [0.884, 2.815, 6.365], [3.536, 6.479, 7.643], [10.118, 1.318, 8.955], [1.424, 10.497, 6.444], [8.848, 4.271, 8.61], [2.868, 0.084, 5.707], [5.616, 8.594, 6.202], [10.01, 3.218, 10.736], [0.703, 9.109, 6.125], [7.134, 6.83, 11.423], [2.578, 3.812, 11.776], [4.975, 10.332, 10.04], [10.112, 3.799, 6.276], [4.027, 2.684, 9.824], [4.33, 6.319, 9.05], [1.507, 2.741, 7.881], [5.98, 6.029, 9.004], [8.84, 8.77, 12.259], [4.55, 10.402, 11.647], [4.644, 7.539, 10.159], [5.414, 2.952, 17.057], [2.197, 1.378, 17.552], [10.952, 0.842, 21.695], [9.205, 10.226, 21.408], [9.56, 9.342, 18.537], [7.453, 9.904, 23.219], [9.203, 7.503, 21.216], [9.2, 2.253, 21.208], [10.958, 5.261, 17.414], [10.971, 1.226, 19.56], [5.475, 6.087, 17.398], [5.701, 8.757, 22.797], [7.874, 9.289, 15.978], [9.338, 6.632, 17.37], [2.201, 8.759, 22.8], [2.201, 4.98, 21.41], [7.171, 8.47, 18.618], [5.701, 10.227, 21.405], [9.201, 3.504, 22.794], [7.525, 0.948, 19.564], [9.202, 4.978, 21.408], [3.938, 4.545, 15.315], [9.012, 7.475, 19.105], [3.953, 2.212, 23.164], [3.956, 7.463, 23.173], [7.483, 3.366, 18.707], [7.452, 6.092, 21.699], [3.953, 1.024, 19.568], [10.984, 10.552, 17.732], [1.962, 9.388, 18.511], [5.699, 4.979, 21.409], [7.448, 7.464, 23.167], [7.451, 2.212, 23.162], [1.907, 6.91, 17.112], [5.802, 0.436, 17.644], [5.698, 7.504, 21.213], [3.846, 6.234, 19.584], [5.699, 2.253, 21.208], [10.948, 2.21, 23.167], [2.201, 10.228, 21.407], [3.951, 0.842, 21.693], [2.198, 7.506, 21.218], [4.15, 7.673, 15.05], [9.129, 2.404, 19.153], [9.203, 8.756, 22.799], [4.249, 4.549, 17.255], [3.95, 9.905, 23.22], [2.198, 2.255, 21.21], [5.7, 3.504, 22.794], [10.953, 9.903, 23.223], [10.949, 7.461, 23.176], [2.352, 7.5, 19.056], [10.951, 6.094, 21.702], [2.142, 2.719, 19.06], [2.2, 3.506, 22.796], [7.453, 0.841, 21.692], [3.95, 6.094, 21.701], [7.727, 10.154, 17.736], [10.995, 6.553, 19.455], [4.062, 3.482, 19.136], [3.514, 10.111, 15.954], [2.422, 8.396, 15.676], [5.704, 7.106, 19.026], [5.765, 2.25, 18.933], [7.451, 4.652, 23.222], [7.482, 6.219, 19.638], [10.075, 4.63, 15.857], [10.637, 3.736, 18.819], [7.03, 5.361, 15.181], [10.951, 4.651, 23.224], [3.814, 10.358, 17.94], [3.949, 4.652, 23.224], [5.201, 5.972, 14.364], [6.865, 7.706, 13.828], [9.201, 1.246, 17.394], [0.67, 2.071, 14.11], [8.055, 2.341, 13.938], [6.499, 2.714, 12.228], [9.061, 6.478, 13.429], [7.713, 3.363, 16.083], [8.33, 6.888, 15.436], [5.691, 9.613, 14.768], [0.732, 9.718, 15.991], [2.612, 2.304, 15.156], [9.896, 3.948, 13.441], [9.584, 0.446, 14.268], [2.22, 4.148, 17.506], [1.692, 8.228, 13.854], [4.263, 8.516, 18.54]]}, "run_times": ["melt and quench of 2 cells with the learned potential PET-MAD, 64 runs (161 atoms): 2,335 to 5,266 s each on 4 vCPUs (AMD EPYC, Intel Xeon).", "r²SCAN relaxation, 128 runs (161 atoms): 110 to 1,275 s each on 16 vCPUs (AMD EPYC, Intel Xeon).", "HSE06 single point, 4 runs (161 atoms): 382 to 676 s each on 16 vCPUs (AMD EPYC)."]}